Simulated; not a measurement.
{"formula": "Cu2CdSnS4", "space_group": "I-42m", "property": "point defect", "of": {"defect": "N on S's site"}, "method": {"name": "DD-RSH-CAM supercell at one k-point, with the atoms relaxed from where r²SCAN left them after a search in PBEsol, and corrected for its size, with r²SCAN's changes of energy in a larger supercell of 128 atoms", "program": "VASP 6.6.1, with our DFT code for the band gap and the permittivities, our DFT code for the step to the valence-band top and the gap's change on relaxing, and pydefect 0.10.1 for the correction", "known_error": "Four deep acceptors' levels were 0.4 to 1.2 eV deeper than measured; those tests had no larger supercell and no relaxation in the hybrid. Any check of this hybrid's levels against measurement, here or in the notes, used r²SCAN's step from the supercell's highest filled level to the valence-band top. None was repeated with the hybrid's own step, which is used here. That step is calculated in our DFT code, and is taken to be the same in VASP."}, "notes": ["Those differ slightly, which adds to the error of any difference between the runs, and can by itself fail a check.", "Charges from +1 to −1 were calculated, in a supercell of 48 atoms whose images lie 10.4 Å apart. There, at one mean-value k-point, away from Γ, VASP relaxed 18 defect structures with PBEsol, and then, with r²SCAN, the best at each charge that the defect held. A relaxation stops, often at its first step in the second functional, once it is predicted to gain under 4 meV more in the first or 8 meV in the second, and that gain is counted. One that runs out of steps may have up to 50 meV left. The size correction (after Kumagai and Oba) uses a static permittivity of 11.6 to 11.7 by axis, from our DFT code's perturbation theory with r²SCAN. That functional gives this crystal a direct gap of only 0.29 eV, so the permittivity is a rough one, from a coarse k-mesh that avoids the points of high symmetry.", "Only the nearest neighbours are listed, so longer bonds may be left out.", "The remaining notes are on the crystal's structure and ground state.", "r²SCAN puts Cu's and Ag's filled d levels too high, so such a compound's gap is typically 0.6 to 1.1 eV too narrow, and can close."], "values": {"host_band_gap_eV": 1.68, "stable_charges": [0, -1], "transition_levels": [{"charges": "0/-1", "above_valence_band_eV": 1.3, "below_conduction_band_eV": 0.38}], "capture_of_a_carrier": {"charge_before": -1, "captures": "hole", "zero_phonon_line_eV": 1.3, "relaxation_energy_eV": 0.28, "mean_phonon_energy_meV": 44, "huang_rhys_factor": null, "classical_barrier_to_nonradiative_capture_eV": null, "emission_peak_if_radiative_eV": 1.02, "emission_width_at_300_K_eV": 0.31}}, "structure": {"cell": {"a": 5.582, "c": 10.882}, "sites": [["Cu", "4d", 0, 0.5, 0.25], ["Cd", "2a", 0, 0, 0], ["Sn", "2b", 0, 0, 0.5], ["S", "8i", 0.2416, 0.2416, 0.3603]], "relaxed_in": "r²SCAN", "starting_structure": "a calculated one from the Materials Project"}, "ground_state": {"method": "r²SCAN", "program": "our DFT code", "energy_above_hull_meV_per_atom": 6, "magnetic_order": "none"}, "notes_on_the_results": {"notes": ["VASP then relaxed the perfect cell and three of the defect's structures in DD-RSH-CAM, on the same lattice. The perfect cell's atoms moved by up to 0.05 Å, which gained 0.35 eV, and the defect's structures were given the same moves beforehand. The valence-band top is the perfect cell's highest level, moved by DD-RSH-CAM's own step from its k-point to the true top. The gap of 1.68 eV is DD-RSH-CAM's by our DFT code on r²SCAN's structure, plus the 0.20 eV by which relaxing widened it in the crystal's own cell. These values leave out spin–orbit coupling, which narrows the ground state's gap by 0.03 eV. The step from the perfect cell's highest filled level to the valence-band top is 0.16 eV, by two DD-RSH-CAM runs in our DFT code: the relaxed perfect supercell at its one k-point, and the crystal's own cell on a k-mesh, with its atoms given that part of the supercell's moves which keeps the crystal's symmetry. Having only one k-point shifts that level, usually downwards through the exact exchange, and counting the step from it cancels that error. DD-RSH-CAM's share of exact exchange falls from 100% at short range to 10% at long range, which is the inverse of the crystal's electronic permittivity, and is half way between at 0.4 Å. In our tests DD-RSH-CAM gives Cu₂O its measured gap, but makes those of CuCl, CuBr and CuI 0.5 to 0.8 eV too wide.", "With r²SCAN, VASP also relaxed the states that are stable or nearly so in a larger supercell, of 128 atoms whose images lie 15.6 Å apart, and corrected them likewise. That changed their energies by +0.02 eV at 0 and −0.02 eV at −1. DD-RSH-CAM wasn't run in that cell, and its energies at those charges are given the same changes.", "As the Fermi level rises through the gap, the defect's charge goes from 0 to −1. (0/−1) lies 1.30 eV above the valence-band top and 0.38 eV below the conduction-band bottom. No positive state was found to be stable in the gap.", "Counting from the valence-band top, the study from r²SCAN's energies, in HSE06's gap of 1.1 eV, has (0/−1) at 0.09 eV. That puts (0/−1) 0.97 eV below HSE06's conduction-band bottom.", "At a charge of −1, it has 2 Cu at 1.99 Å, 1 Sn at 1.99 Å and 1 Cd at 2.18 Å, where S had 2 Cu at 2.33 Å, 1 Sn at 2.40 Å and 1 Cd at 2.53 Å. At a charge of 0, with one unpaired electron and 88% of the atoms' spin on one Cu, it has 2 Cu at 1.93 to 2.01 Å, 1 Sn at 2.03 Å and 1 Cd at 2.22 Å, where S had 2 Cu at 2.33 Å, 1 Sn at 2.40 Å and 1 Cd at 2.53 Å.", "The defect's own relaxation in DD-RSH-CAM gained 0.07 eV at +1, 0.14 eV at 0 and 0.02 eV at −1.", "At a charge of −1 the defect can capture a hole from the valence-band top, which frees 1.30 eV. The atoms then move, by 2.6 amu^½ Å in mass-weighted distance, and give 0.28 eV to phonons, so the emission peaks at 1.02 eV. Of that relaxation, 0.07 eV is the correction for the cell's size, mostly for the ions' polarisation beyond it. The motion and its forces are only those within the cell. By the forces that set off that motion, the phonons' mean energy is 44 meV. That makes the band 0.26 eV wide at half its height in the cold, and 0.31 eV at 300 K. The classical barrier to capture and the Huang–Rhys factor are too sensitive to the small forces that were left on the initial structure to be given. Any error in DD-RSH-CAM's gap passes into these energies. Stiff modes rule the phonons' mean energy, so a Huang–Rhys factor made from it would be a lower bound. This hybrid's light wasn't checked against measurement."]}, "run_times": {"this_property": ["Our DFT code, r²SCAN DFPT permittivity and Born charges with their ground state (8 atoms, 245 k-points, 10×10×10 k-mesh for the density and further k-points of its own for the field's response): 46 s on 16 vCPUs (AMD EPYC).", "Our DFT code, RPA@r²SCAN dielectric matrix at one q-point with its ground state (8 atoms, 4 k-points, 707 empty bands, 150 eV screening cutoff): 16 s on 16 vCPUs (AMD EPYC).", "Our DFT code, DD-RSH-CAM single point (8 atoms, 5×5×5 k-mesh): 85 s on 16 vCPUs (AMD EPYC).", "Our DFT code, DD-RSH-CAM's screened stand-in single point with band energies (8 atoms, 5×5×5 k-mesh, bands at 2 k-points): 78 s on 16 vCPUs (AMD EPYC).", "Our DFT code, HSE06 single point with band energies (8 atoms, 5×5×5 k-mesh, bands at 2 k-points): 56 s on 16 vCPUs (AMD EPYC).", "Our DFT code, r²SCAN single point with band energies (8 atoms, 147 k-points, bands at 4 k-points): 10 s on 4 vCPUs (AMD EPYC).", "Our DFT code, r²SCAN DFPT permittivity and Born charges with their ground state (8 atoms, 75 k-points): 9.0 min on 4 vCPUs (AMD EPYC).", "Our DFT code, r²SCAN DFPT Γ-point phonons with their ground state (8 atoms, 75 k-points): 8.0 min on 16 vCPUs (AMD EPYC).", "pydefect, finite-size charge corrections, 20 runs: 2 to 3 s each on 4 vCPUs, summing to 54 s.", "Our DFT code, DD-RSH-CAM single point of the perfect supercell for the step to the valence-band top (48 atoms, 1 k-point): 33 s on 16 vCPUs (Intel Xeon).", "Our DFT code, DD-RSH-CAM single point with band edges, on the relaxed atoms, for the step to the valence-band top (8 atoms, 125 k-points): 28 s on 16 vCPUs (Intel Xeon).", "Our DFT code, DD-RSH-CAM single point with band edges for the step to the valence-band top (8 atoms, 125 k-points): 18 s on 16 vCPUs (Intel Xeon).", "Its runs, timed or not, include those on the perfect crystal, and the semilocal search for the defect's structures."]}}